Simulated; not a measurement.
{"formula": "Y5Rh2O12", "space_group": "C2/m", "property": "electric field gradients and quadrupole couplings", "method": {"name": "r²SCAN", "program": "dft", "known_error": "In our tests on 74 crystals, none a known magnet or with a U, 83 quadrupole couplings lay typically 10% from the measured ones, but small ones can be far off, and in four salts with nearly degenerate d orbitals Fe's Mössbauer splittings were mostly 1.6 to 3 times too large."}, "notes": ["The gradients are for atoms at rest. Vzz is the tensor's principal value of largest size. A coupling is the size of eQVzz/h, for the isotope's tabulated quadrupole moment Q (Stone, IAEA, INDC(NDS)-0833, 2021). A site's number counts its element's sites in the structure's order.", "The gradients are those of the magnetic state, whose order, uneven filling of the orbitals or slight distortion can give a site a gradient or an asymmetry that the structure's symmetry forbids. Where it makes a site's atoms differ, the largest is given. An NQR line leaves out the hyperfine field of that order, which would split it.", "The remaining notes are on the crystal's structure and ground state.", "Without a U, r²SCAN can turn an insulating oxide or halide with moments into a metal.", "r²SCAN can give a metal moments that are too large, or that the real one lacks, and can choose the wrong order."], "caution": "Some of these results are doubtful; see the notes after them.", "structure": {"cell": {"a": 12.276, "b": 5.868, "c": 7.223, "beta": 107.23}, "sites": [["Y", "2a", 0, 0, 0], ["Y", "4i", 0.3027, 0, 0.1399], ["Y", "4i", 0.309, 0, 0.6703], ["Rh", "4h", 0, 0.2463, 0.5], ["O", "4i", 0.0002, 0, 0.681], ["O", "4i", 0.4997, 0, 0.312], ["O", "8j", 0.1524, 0.2492, 0.0741], ["O", "8j", 0.1648, 0.2638, 0.5832]], "relaxed_in": "r²SCAN", "starting_structure": "a calculated one from the Alexandria database"}, "values": {"sites": {"Y1": {"Vzz_1e21_V_per_m2": -8.03, "asymmetry": 0.07}, "Y2": {"Vzz_1e21_V_per_m2": 3.26, "asymmetry": 0.12}, "Y3": {"Vzz_1e21_V_per_m2": 3.01, "asymmetry": 0.09}, "Rh": {"Vzz_1e21_V_per_m2": 6.75, "asymmetry": 0.17}, "O1": {"Vzz_1e21_V_per_m2": -5.28, "asymmetry": 0.76, "Vzz_axis": "at 90° to its shortest bond (to Rh)", "isotope": "17O", "quadrupole_coupling_size_MHz": 3.27, "highest_NQR_line_MHz": 0.9}, "O2": {"Vzz_1e21_V_per_m2": -6.32, "asymmetry": 0.63, "Vzz_axis": "at 90° to its shortest bond (to Rh)", "isotope": "17O", "quadrupole_coupling_size_MHz": 3.92, "highest_NQR_line_MHz": 1.1}, "O3": {"Vzz_1e21_V_per_m2": -0.99, "asymmetry": 0.24, "Vzz_axis": "at 14° to its shortest bond (to Y)", "isotope": "17O", "quadrupole_coupling_size_MHz": 0.612, "highest_NQR_line_MHz": 0.182}, "O4": {"Vzz_1e21_V_per_m2": 6.55, "asymmetry": 0.07, "Vzz_axis": "towards a neighbouring Rh", "isotope": "17O", "quadrupole_coupling_size_MHz": 4.05, "highest_NQR_line_MHz": 1.22}}}, "ground_state": {"method": "r²SCAN", "program": "dft", "energy_above_hull_meV_per_atom": 0, "magnetic_order": "ferromagnetic", "kind_of_order_is_decided_in_this_method": false}, "notes_on_the_results": {"notes": ["By Löwdin's projections, O1's p orbital along the axis of Vzz holds 1.69 electrons, and the two across it 1.58 each on average; O2's p orbital along the axis of Vzz holds 1.73 electrons, and the two across it 1.60 each on average; O4's p orbital along the axis of Vzz holds 1.54 electrons, and the two across it 1.70 each on average. These counts move charge from anions to cations, so they compare only between sites with like neighbours, and to about 0.03 electron. In our tests an imbalance of under 0.2 electron followed the gradient poorly.", "At Y1, Y2, Y3 and Rh, a coarser mesh of k-points may change the gradient by up to a quarter, or by 0.04 × 10²¹ V/m² where it is small.", "The remaining notes are on the crystal's structure and ground state.", "The magnetic order is undecided, since the lowest states are too close to rank with confidence.", "The ground state leaves out spin–orbit coupling, which is strong on Rh, and can change or remove the moments, and with them the order and any gap."]}, "run_times": {"this_property": ["r²SCAN single point with electric field gradients, 2 runs (19 atoms, spin-polarised): 66 s (420 k-points) and 95 s (784 k-points) on 16 vCPUs (AMD EPYC).", "r²SCAN single point (19 atoms, 400 k-points, spin-polarised): 72 s on 16 vCPUs (AMD EPYC).", "Together these used 62 vCPU-minutes."]}}